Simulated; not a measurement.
{"formula": "Be2(BO3)(OH)", "space_group": "Pbca", "property": "the electronic and static permittivities, Born charges and optical vibrations at Γ", "method": {"name": "the dielectric response, starting from the crystal as relaxed in r²SCANh", "program": "our DFT code", "run_in": "r²SCANh", "as_run": ["Our DFT code calculated the response to a field and the vibrations at Γ by perturbation theory in r²SCANh, for the relaxed crystal. The force constants come from a coarser k-mesh than usual, and are corrected by the change that r²SCAN shows between the two."], "by_quantity": ["birefringence: r²SCANh, of the electrons alone, at long wavelengths; in size", "refractive index: r²SCANh, of the electrons alone, at long wavelengths"], "in_general": "Perturbation theory gives the electronic permittivity and, except in most magnets, the Born charges. Where it can't take the ground state's functional, another stands in. Harmonic vibrations give the ions' part. Against measurements, r²SCAN's electronic permittivity was typically 5% off (HSE06's 2%), at worst 31% high or 66% low, and the top frequency 3%. Across 120 crystals, r²SCAN's static permittivity was typically 4% off below 20, and 21% above. Our DFT code gives the electrons' response and force constants. A repeat uses VASP. Our own scripts take slopes where runs give only forces or Berry phases, impose symmetry and sum rules, find the modes, and apply Gonze and Lee's formulas."}, "notes": ["Our DFT code calculated the response to a field and the vibrations at Γ by perturbation theory in r²SCANh, for the relaxed crystal. The force constants come from a coarser k-mesh than usual, and are corrected by the change that r²SCAN shows between the two."], "values": {"electronic_permittivity": 2.5, "static_permittivity": 4.6, "refractive_index": 1.58, "birefringence": 0.071, "lowest_optical_vibration_at_Γ_in_cm⁻¹": 89, "highest_vibration_at_Γ_without_the_longitudinal_shift_in_cm⁻¹": 3659, "highest_vibration_at_Γ_with_the_longitudinal_shift_in_cm⁻¹": 3659}, "structure": {"cell": {"a": 4.417, "b": 9.742, "c": 12.126}, "sites": [["Be", "8c", 0.2227, 0.2368, 0.068], ["Be", "8c", 0.24, 0.0019, 0.189], ["H", "8c", 0.0401, 0.1857, 0.7235], ["B", "8c", 0.2267, 0.106, 0.3932], ["O", "8c", 0.0824, 0.6005, 0.1028], ["O", "8c", 0.1173, 0.687, 0.4657], ["O", "8c", 0.1187, 0.5372, 0.3124], ["O", "8c", 0.2047, 0.1613, 0.6743]], "relaxed_in": "r²SCANh", "starting_structure": "a calculated one from the Materials Project"}, "notes_on_the_results": {"notes": ["Electronic permittivity ε∞, with the ions held: 2.61 along a, 2.39 along b and 2.49 along c, with a mean of 2.50. Well below the gap and above the vibrations, the mean gives a refractive index of 1.580, and the birefringence is 0.071.", "Born charges in e, as means over directions, with their range over an element's sites: Be +1.85 to +1.86, H +0.53, B +2.09, O −1.64 to −1.44.", "Static permittivity, with the ions free and the cell held: 4.91 along a, 4.34 along b and 4.61 along c, with a mean of 4.62. Of the 2.12 that the ions add to the mean, 0.45 comes from the vibration at 771 cm⁻¹ (kinetic energy 77% Be and 19% O) and 0.25 from that at 746 cm⁻¹ (63% Be and 34% O). The polar vibrations' mean frequency, weighted by what each adds and taken over inverse squares, is 753 cm⁻¹. That leaves out those under 357 cm⁻¹, which together add only 0.10.", "Optical vibrations at Γ, without the longitudinal shift, run from 89 to 3659 cm⁻¹, and number 189. The lowest one's kinetic energy is 73% O, 15% Be and 12% B, and the highest one's 94% H. With the field that a long polar wave brings, the highest frequency in any direction is 3659 cm⁻¹."]}, "run_times": {"this_calculation": ["Our DFT code, r²SCANh DFPT Γ-point phonons with their ground state (64 atoms, 8 k-points): 38 min on 32 vCPUs (Intel Xeon).", "Our DFT code, r²SCAN DFPT Γ-point phonons with their ground state, 2 runs (64 atoms): 57 s (8 k-points) and 81 s (20 k-points) on 16 vCPUs (AMD EPYC).", "Our DFT code, r²SCANh single point (64 atoms, 6 k-points): 15 s on 16 vCPUs (AMD EPYC).", "Our DFT code, r²SCANh DFPT permittivity and Born charges with their ground state (64 atoms, 6 k-points): 5.0 min on 16 vCPUs (AMD EPYC).", "Together these used 22 vCPU-hours."]}}